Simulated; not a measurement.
{"formula": "Zn2Ga6Al", "space_group": "R3", "property": "relaxed structure and formation energy", "method": {"name": "r²SCAN", "program": "dft", "known_error": "On alloys and other crystals with few anions or none in our tests, it missed measured formation enthalpies by 0.05 eV per atom and volumes by 1.5% on average. Its competing phases and elements may have used any of our builds. Put on one zero, their energies agreed within 0.13 meV per atom in nine of ten, but about one magnetic run in fifty ended in another state."}, "notes": ["The hull is built from a list of measured and predicted phases of these elements, in the same method. Most of those were relaxed by a learned potential and then loosely by DFT, which in a few left the potential's cell as it was.", "The states at the Fermi level are averaged over about 0.1 eV.", "A label such as Zn1 counts that element's sites, in the structure's order.", "The formation energy is relative to hcp Zn, α-Ga and fcc Al.", "Our list of phases has no other structure of this formula, so none was compared."], "caution": "Some of these results are doubtful; see the notes after them.", "values": {"formation_energy_eV_per_atom": 0.109, "energy_above_hull_meV_per_atom": 109, "cohesive_energy_eV_per_atom": 2.51, "band_gap_eV": 0.0, "states_at_fermi_level_per_eV_per_atom": 0.35, "unenhanced_sommerfeld_coefficient_mJ_per_K2_per_mol_of_atoms": 0.82, "density_g_per_cm3": 5.96, "volume_Å3_per_atom": 17.82, "magnetic_order": "none", "dimensions_of_bonding": 3, "is_polar": true, "nearest_neighbours_Å": {"Zn–Zn": 2.52, "Zn–Al": 2.54, "Zn–Ga": 2.61}, "neighbours": {"Zn1": "1 Zn at 2.52 Å and 6 Ga (3 at 2.61 and 3 at 2.73 Å)", "Zn2": "1 Zn at 2.52 Å, 1 Al at 2.54 Å and 6 Ga (3 at 2.61 and 3 at 2.63 Å)", "Ga1": "2 Zn at 2.61 and 2.63 Å, 7 Ga (3 at 2.71 to 2.72 and 4 at 3.17 to 3.29 Å) and 1 Al at 2.80 Å", "Ga2": "2 Zn at 2.61 and 2.73 Å, 1 Al at 2.64 Å and 7 Ga (3 at 2.67 to 2.72 and 4 at 3.17 to 3.29 Å)", "Al": "1 Zn at 2.54 Å and 6 Ga (3 at 2.64 and 3 at 2.80 Å)"}, "lowest_mixture_of_other_formulas": [{"formula": "Ga", "share_of_atoms": 0.667}, {"formula": "Zn", "share_of_atoms": 0.222}, {"formula": "Al", "share_of_atoms": 0.111}], "energy_above_that_mixture_meV_per_atom": 109}, "structure": {"cell": {"a": 6.072, "c": 15.07}, "sites": [["Zn", "3a", 0, 0, 0], ["Zn", "3a", 0, 0, 0.1671], ["Ga", "9b", 0.064, 0.4225, 0.2396], ["Ga", "9b", 0.0852, 0.6771, 0.4254], ["Al", "3a", 0, 0, 0.3356]], "relaxed_in": "r²SCAN", "before_relaxation": {"source": "a calculated one from the Alexandria database", "space_group": "R3", "cell": {"a": 5.849, "c": 17.016}, "sites": [["Zn", "3a", 0, 0, 0], ["Zn", "3a", 0, 0, 0.1494], ["Ga", "9b", 0.029, 0.4363, 0.2249], ["Ga", "9b", 0.1012, 0.7355, 0.4108], ["Al", "3a", 0, 0, 0.3009]]}}, "notes_on_the_results": {"notes": ["DFT reaches this structure both by itself and after a learned potential has taken the relaxation's first steps. No distortion of lower symmetry was looked for, except any that an order of spins or orbitals brings, so the crystal may be unstable against one.", "The crystal's relaxation moved far from the starting structure.", "No moments survive from a start with parallel spins."]}, "run_times": {"relaxation_and_ground_state": ["The learned potential PET-MAD, first guess at the structure, which DFT may not use (9 atoms): 16 s on 4 vCPUs (AMD EPYC).", "r²SCAN single point, 5 runs (9 atoms): from 13 s (4×4×4 k-mesh, spin-polarised) to 24 s (8×8×8 k-mesh) on 4 vCPUs (AMD EPYC), summing to 82 s.", "r²SCAN relaxation, 3 runs (9 atoms): from 12 s (6×6×6 k-mesh, 5 steps) to 19 s (320 k-points, 8 steps) on 16 vCPUs (AMD EPYC), summing to 43 s.", "r²SCAN relaxation (9 atoms, 98 k-points, 5 steps): 16 s on 4 vCPUs (AMD EPYC).", "r²SCAN single point with band energies (9 atoms, 7×7×7 k-mesh, bands at 246 k-points): 12 s on 16 vCPUs (AMD EPYC).", "Together these used 22 vCPU-minutes."]}}